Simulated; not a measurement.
{"formula": "CsRbMoSeS2", "space_group": "C2/m", "property": "magnetic ground state among collinear orders", "method": {"name": "r²SCAN+rVV10", "program": "dft", "known_error": "On insulators without a U in our tests, it told rightly whether a magnet has a net moment or is an antiferromagnet in 124 of 135, missed measured ordered moments by 0.4 μB on average, and gave an order to 9 of 22 that really have none. Its competing phases and elements may have used any of our builds. Put on one zero, their energies agreed within 0.13 meV per atom in nine of ten, but about one magnetic run in fifty ended in another state."}, "notes": ["The moments are spins alone, and a site's is that within a sphere whose radius is about 0.4 of its atom's shortest bond.", "Without a U, the gap in r²SCAN+rVV10 of a compound with moments on an open d shell can be several times too narrow."], "caution": "Some of these results are doubtful; see the notes after them.", "structure": {"cell": {"a": 13.782, "b": 7.121, "c": 10.055, "beta": 126.44}, "sites": [["Cs", "4i", 0.2127, 0, 0.8276], ["Rb", "4i", 0.4221, 0, 0.6441], ["Mo", "4i", 0.1082, 0, 0.1652], ["Se", "4i", 0.1115, 0, 0.4037], ["S", "4g", 0, 0.2543, 0], ["S", "4i", 0.2965, 0, 0.2377]], "relaxed_in": "r²SCAN+rVV10", "starting_structure": "a calculated one from the Open Quantum Materials Database"}, "values": {"magnetic_order": "antiferromagnetic", "kind_of_order_is_decided_in_this_method": true, "net_moment_μB_per_formula_unit": 0.0, "site_moments_μB": {"Mo": [0.56, -0.56]}, "list_of_orders": [{"order": "the ground state's order (spins opposed in all of the Mo–Mo pairs at 2.82 Å, all at 6.47 Å and all at 7.41 Å)", "energy_meV_per_magnetic_atom": -82}, {"order": "spins opposed in all of the Mo–Mo pairs at 2.82 Å, all at 6.47 Å and none at 7.41 Å", "energy_meV_per_magnetic_atom": -82}, {"order": "spins opposed in all of the Mo–Mo pairs at 2.82 Å, half at 6.47 Å and half at 7.41 Å", "energy_meV_per_magnetic_atom": -81}, {"order": "spins opposed in all of the Mo–Mo pairs at 2.82 Å, none at 6.47 Å and all at 7.41 Å", "energy_meV_per_magnetic_atom": -81}, {"order": "parallel spins", "energy_meV_per_magnetic_atom": 0}]}, "ground_state": {"method": "r²SCAN+rVV10", "program": "dft", "energy_above_hull_meV_per_atom": 31}, "notes_on_the_results": {"notes": ["By their coarse meshes of k-points, the list's energies can be several meV off.", "The crystal's relaxation began in space group P-1 with 12 atoms in the primitive cell, and ended within 0.03 Å of the higher symmetry of space group C2/m.", "Spins are opposed in all of the Mo–Mo pairs at 2.86 Å. The spins form alternating (001) layers, 2.7 to 5.4 Å apart.", "This is the lowest state found from 11 collinear starts. The list's distances and energies, per Mo, are from rougher runs with fewer k-points, on the structure relaxed from parallel spins. With the two compared states relaxed and with the full k-points, this state lies 91 meV per Mo below parallel spins. The list leaves out further states, from −81 up. In the list, the state at 0 is a metal."]}}